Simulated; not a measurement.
{"formula": "Rb2Li2PuO4", "space_group": "C2/m", "property": "relaxed structure and formation energy", "method": {"name": "r²SCAN", "program": "dft", "known_error": "On compounds of Pa to Cm in our tests, with or without rVV10, it missed over 50 measured formation enthalpies by 0.07 to 0.08 eV per atom and 147 volumes by 2.2% on average."}, "notes": ["A learned potential took the relaxation's first steps, and DFT finished it. No distortion of lower symmetry was looked for, except any that an order of spins or orbitals brings, so the crystal may be unstable against one.", "The values with spin–orbit coupling rest on a further run, with no atom moved and the spins started along c. All the others leave it out. With Pa to Cm we haven't tested the coupling's effect on the formation energy against measurement, and it can differ much between functionals and between programs.", "The hull is built from a list of measured and predicted phases of these elements, in the same method. Most of those were relaxed by a learned potential and then loosely by DFT, which in a few left the potential's cell as it was.", "In our tests the cohesive energies of Th to Cm missed by up to 1 eV per atom.", "The density takes Pu's mass number as 244.", "A label such as O1 counts that element's sites, in the structure's order.", "The formation energy is relative to bcc Rb, bcc Li, distorted δ-Pu (not its usual form, antiferromagnetic in r²SCAN, unlike the real metal) and O₂ molecules.", "Our list of phases has no other structure of this formula, so none was compared.", "A partly filled 5f shell has several states in r²SCAN, and a calculation can end in one that is up to 0.1 eV per atom above the lowest, with another gap and another ranking of the magnetic orders.", "The moments on plutonium are the spins alone, without the orbital moment, which opposes the spin and is usually as large or larger. The real moments on plutonium, and their order, may be quite different, or they may vanish.", "Plutonium has no stable isotope, so this crystal is radioactive.", "Its gap is called direct or indirect in the zone of the magnetic cell, which is twice as large as the crystal's primitive cell and folds its bands. r²SCAN puts the filled 5f levels of plutonium too high and the empty ones too low, so the real gap may be much wider than r²SCAN's, as it was by 1.5 to 2 eV in our tests of three dioxides.", "With spin–orbit coupling a gap in r²SCAN is usually too narrow, so it needn't be nearer the real one than the gap without.", "r²SCAN can choose the wrong magnetic order, or give one to a crystal that really has none."], "structure": {"cell": {"a": 12.486, "b": 3.518, "c": 6.595, "beta": 110.37}, "sites": [["Rb", "4i", 0.1416, 0, 0.5686], ["Li", "4i", 0.3176, 0, 0.0183], ["Pu", "2a", 0, 0, 0], ["O", "4i", 0.1888, 0, 0.1249], ["O", "4i", 0.4803, 0, 0.2059]], "relaxed_in": "r²SCAN", "before_relaxation": {"source": "a calculated one from the Alexandria database", "space_group": "C2/m", "cell": {"a": 12.616, "b": 3.539, "c": 6.677, "beta": 110.46}, "sites": [["Rb", "4i", 0.1417, 0, 0.5693], ["Li", "4i", 0.3181, 0, 0.0162], ["Pu", "2a", 0, 0, 0], ["O", "4i", 0.188, 0, 0.126], ["O", "4i", 0.4818, 0, 0.2031]]}}, "values": {"formation_energy_eV_per_atom": -2.33, "energy_above_hull_meV_per_atom": 0, "cohesive_energy_eV_per_atom": 4.47, "band_gap_eV": 1.53, "gap_is_direct": false, "least_direct_gap_eV": 1.55, "density_g_per_cm3": 6.03, "volume_Å3_per_atom": 15.09, "magnetic_order": "antiferromagnetic", "kind_of_order_is_decided_in_this_method": true, "net_moment_μB_per_formula_unit": 0.0, "formation_energy_with_spin_orbit_eV_per_atom": -2.343, "band_gap_with_spin_orbit_eV": 1.21, "dimensions_of_bonding": 3, "is_polar": false, "nearest_neighbours_Å": {"Li–O": 1.97, "Pu–O": 2.21, "Rb–O": 2.95}, "neighbours": {"Rb": "7 O at 2.95 to 3.18 Å and 3 Li (1 at 3.01 and 2 at 3.13 Å) [1 more O at 3.51 Å]", "Li": "4 O (1 at 1.97 and 3 at 1.98 Å) [LiO₄ tetrahedron, angles 99 to 125°]", "Pu": "6 O (2 at 2.21 and 4 at 2.29 Å) [PuO₆ octahedron, angles 79 to 101°]", "O1": "3 Li (1 at 1.97 and 2 at 1.98 Å), 1 Pu at 2.21 Å and 3 Rb (2 at 2.95 and 1 at 3.18 Å)", "O2": "1 Li at 1.98 Å, 2 Pu at 2.29 Å and 4 Rb (2 at 3.03 and 2 at 3.09 Å)"}, "shortest_distances_of_other_pairs_Å": {"Li–Li": 2.39, "Li–Pu": 2.91, "Rb–Rb": 3.33, "Pu–Pu": 3.52, "Rb–Pu": 3.55}, "lowest_mixture_of_other_formulas": [{"formula": "Rb2PuO3", "space_group": "C2/m", "share_of_atoms": 0.667, "formation_energy_eV_per_atom": -2.475, "structure_is_by_analogy": true}, {"formula": "Li2O", "space_group": "Fm-3m", "share_of_atoms": 0.333, "formation_energy_eV_per_atom": -1.982, "structure_is_from": "the Materials Project"}], "energy_above_that_mixture_meV_per_atom": -19}, "notes_on_the_results": {"notes": ["Through its 4 O, Li shares edges with 2 Li and 2 Pu, and corners with 2 Li (Li–O–Li 125°) and 1 Pu. Through its 6 O, Pu shares edges with 4 Li and 2 Pu, and corners with 2 Li. That count leaves out Rb.", "The relaxed crystal is itself among the listed phases, one from Alexandria."]}, "run_times": {"relaxation_and_ground_state": ["The learned potential PET-OMat, first guess at the structure, which DFT may not use (9 atoms): 14 s on 4 vCPUs (Intel Xeon).", "r²SCAN single point, 11 runs (spin-polarised): from 9 s (9 atoms, 60 k-points, light settings) to 43 s (9 atoms, 80 k-points) on 4 vCPUs, summing to 4.1 min.", "r²SCAN single point, 5 runs (spin-polarised): from 19 s (36 atoms, 18 k-points, light settings) to 69 s (36 atoms, 32 k-points, light settings) on 16 vCPUs, summing to 2.7 min.", "r²SCAN relaxation, 2 runs (spin-polarised): 41 s (9 atoms, 80 k-points, 8 steps) and 76 s (18 atoms, 144 k-points, 5 steps) on 16 vCPUs.", "r²SCAN single point with band energies, 4 runs (18 atoms, spin-polarised): from 17 s (3×3×3 k-mesh, bands at 13 k-points) to 1.9 min (144 k-points, bands at 155 k-points) on 16 vCPUs, summing to 3.6 min.", "r²SCAN+SOC single point with band energies, 2 runs (18 atoms, 3×3×3 k-mesh): 62 s (bands at 13 k-points) and 5.4 min (with a search for the band edges over many further k-points) on 16 vCPUs (AMD EPYC).", "Together these used 4.2 vCPU-hours."]}}